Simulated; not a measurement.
{"material": "amorphous Hf₈₃Si₁₀La₇ oxide", "family": "amorphous high-κ oxides", "design": {"base": "Hf", "second": "La", "second_percent": 7, "third": "Si", "third_percent": 10, "fourth": null, "fourth_percent": 0, "nitrogen": 0}, "nominal_atomic_percent": {"Hf": 27.99, "La": 2.36, "O": 66.27, "Si": 3.37}, "method": "One cell of this glass, which learned potentials quenched from the melt and DFT then relaxed. One cell's values scatter about the glass's. Springs kept the hot anions from pairing. So fast a quench leaves more disorder than a real glass has, and the composition may really crystallise or unmix. VASP then calculated the cells in r²SCAN+rVV10 at one k-point, without spin. A cell counts as relaxed if no force is over 0.15 eV/Å. A learned potential proposes how the ions follow a strain or a field, and directions in which it slides are pinned. That can leave one cell's modulus a fifth too high. The moduli are Voigt's averages, an upper bound. Neighbours are counted within 1.32 times the cation's usual distance to its three nearest anions, and their means are over the cations. The mean bond length averages each kind of bond's median. The formation energy is from the elements' crystals and molecules, whose runs had their own cutoff and k-meshes, with no correction. The electrons' responses are plain r²SCAN's. The spectrum is of independent electrons on a finer mesh, with the empty bands raised by HSE06's shift. Tauc's line is fitted where α is 30,000 to 200,000 per cm, and no gap is given where it ends well below the cells' lowest transitions. The index is at 633 nm, from ε∞ in a finite field, with that spectrum's dispersion.", "check_against_measurements": {"summary": "Against measurements on dense films and bulk glasses of oxides and oxynitrides, this method's mean error, and its root-mean-square error in a change, were: density 1% low and 5% (45 cases); Young's modulus 18% low and 21% (29 cases); index 1% high and 3% (34 cases); dielectric constant κ 3% low and 37% (76 cases); Tauc gap 13% low and 23% (31 cases, and 1 with no value). Over amorphous materials of all sorts, they were 1% high and 2% for 50 bond lengths, and 1% high and 13% for 53 coordination numbers. No formation energy or thermal conductivity was compared.", "properties": {"density": {"bar": "met", "least_change_taken_as_resolved": "12%"}, "Young's modulus": {"bar": "missed, with an error in a change of 21% (23% among films), against a bar of 11% and 64% for predicting no change", "least_change_taken_as_resolved": "26%"}, "refractive index": {"bar": "missed, with an error in a change of 4.1% among films, against a bar of 3.5% and 19% for predicting no change", "least_change_taken_as_resolved": "7%"}, "dielectric constant κ": {"bar": "missed, with an error in a change of 37% (45% among films), against a bar of 15% and 90% for predicting no change", "least_change_taken_as_resolved": "57%"}, "Tauc gap": {"bar": "missed, with an error in a change of 23%, against a bar of 9% and 39% for predicting no change", "least_change_taken_as_resolved": "26%"}, "mean bond length": {"bar": "missed, with an error in a change of 2.7% among films, against a bar of 2% and 22% for predicting no change", "least_change_taken_as_resolved": "4%"}, "mean coordination number": {"bar": "missed, with an error in a change of 13% (15% among films), against a bar of 10% and 69% for predicting no change", "least_change_taken_as_resolved": "17%"}}}, "atoms_in_the_cell": {"Hf": 28, "La": 2, "O": 65, "Si": 3}, "density_g_per_cm3": 8.614, "youngs_modulus_gpa": 138.903, "mean_coordination": 6.212, "mean_bond_length_angstrom": 2.118, "formation_energy_ev_per_atom": -3.665, "static_dielectric_constant": 18.724, "refractive_index": 2.038, "tauc_gap_ev": 5.572, "bulk_modulus_gpa": 127.457, "shear_modulus_gpa": 52.68, "electronic_dielectric_constant": 4.042, "hse06_gap_between_levels_at_gamma_ev": 5.434, "failures": [], "structure_from_the_learned_potential": {"cubic_cell_side_angstrom": 10.755, "positions_angstrom": {"Hf": [[6.75, 9.79, 9.409], [2.974, 7.794, 1.712], [6.449, 1.485, 6.292], [2.045, 9.564, 4.782], [9.379, 1.484, 0.595], [2.122, 2.166, 1.669], [3.169, 4.723, 10.635], [8.575, 4.797, 1.12], [0.237, 9.856, 1.953], [2.563, 2.35, 4.881], [1.934, 9.25, 9.244], [10.208, 3.42, 3.696], [6.018, 6.548, 10.532], [7.921, 8.153, 1.907], [7.05, 2.425, 2.885], [0.36, 5.787, 8.661], [4.436, 5.03, 2.968], [1.18, 2.158, 8.913], [9.166, 10.643, 4.422], [4.464, 10.58, 2.507], [10.222, 7.06, 3.994], [0.14, 7.161, 0.613], [4.523, 8.177, 7.416], [7.807, 7.268, 7.169], [9.43, 0.103, 8.08], [3.496, 0.533, 7.183], [2.244, 6.069, 5.142], [7.364, 4.99, 4.992]], "La": [[4.317, 4.268, 7.529], [8.068, 3.742, 8.374]], "O": [[3.706, 8.395, 9.234], [3.172, 6.763, 3.489], [3.275, 4.311, 4.794], [2.532, 9.613, 2.844], [3.665, 0.993, 0.915], [3.572, 6.603, 6.571], [6.718, 2.965, 4.959], [0.407, 10.382, 3.911], [1.747, 3.003, 10.568], [2.955, 4.004, 1.84], [9.867, 10.324, 6.2], [6.14, 8.16, 5.977], [7.136, 6.342, 1.54], [0.673, 3.025, 5.537], [6.55, 8.685, 3.289], [4.463, 6.144, 1.186], [2.816, 9.317, 6.975], [1.592, 9.012, 0.437], [9.651, 8.73, 0.755], [5.773, 5.728, 4.231], [4.27, 2.949, 9.937], [8.235, 1.476, 7.274], [8.309, 4.344, 3.192], [9.954, 1.904, 9.432], [6.821, 5.405, 6.933], [5.335, 10.338, 7.534], [2.537, 2.446, 7.394], [7.373, 5.085, 10.183], [0.822, 7.796, 2.462], [9.175, 0.149, 2.082], [8.575, 6.745, 5.238], [1.12, 2.342, 3.356], [4.444, 1.711, 5.857], [8.217, 9.173, 8.004], [0.772, 5.523, 6.582], [9.21, 8.771, 3.476], [0.652, 0.827, 0.945], [6.88, 8.503, 0.176], [6.056, 2.79, 7.75], [5.617, 3.606, 2.386], [9.228, 4.134, 5.788], [0.463, 5.289, 4.013], [7.828, 2.755, 0.955], [4.669, 5.511, 9.45], [7.1, 10.489, 5.141], [2.013, 6.363, 0.49], [8.933, 1.852, 4.016], [4.47, 8.98, 1.329], [10.148, 3.327, 1.629], [10.128, 5.471, 10.476], [10.646, 3.698, 8.003], [2.162, 4.915, 8.874], [0.742, 0.083, 8.533], [0.634, 7.703, 9.144], [6.222, 0.693, 2.646], [2.081, 0.556, 5.694], [9.499, 6.483, 2.085], [9.191, 6.142, 8.001], [8.351, 0.096, 9.969], [4.513, 9.732, 4.557], [5.648, 0.557, 10.067], [6.217, 7.65, 8.599], [3.091, 0.637, 9.225], [1.054, 7.812, 5.121], [3.401, 1.477, 3.291]], "Si": [[10.698, 4.113, 6.429], [6.084, 9.223, 4.735], [4.281, 1.36, 10.203]]}}, "structure_relaxed_by_dft": {"cubic_cell_side_angstrom": 10.725, "positions_angstrom": {"Hf": [[6.737, 9.754, 9.37], [2.964, 7.769, 1.691], [6.421, 1.452, 6.285], [2.049, 9.535, 4.771], [9.357, 1.463, 0.58], [2.11, 2.168, 1.668], [3.156, 4.717, 10.599], [8.543, 4.789, 1.108], [0.252, 9.825, 1.954], [2.547, 2.345, 4.877], [1.934, 9.231, 9.216], [10.178, 3.416, 3.681], [5.993, 6.541, 10.503], [7.894, 8.126, 1.9], [7.041, 2.42, 2.88], [0.367, 5.774, 8.646], [4.426, 5.027, 2.959], [1.18, 2.178, 8.888], [9.143, 10.62, 4.407], [4.443, 10.552, 2.497], [10.192, 7.047, 3.988], [0.124, 7.141, 0.609], [4.506, 8.136, 7.399], [7.787, 7.236, 7.151], [9.42, 0.093, 8.05], [3.484, 0.535, 7.163], [2.238, 6.049, 5.121], [7.33, 4.96, 4.981]], "La": [[4.312, 4.253, 7.489], [8.054, 3.711, 8.364]], "O": [[3.708, 8.379, 9.227], [3.158, 6.756, 3.477], [3.268, 4.301, 4.776], [2.517, 9.58, 2.822], [3.665, 1.006, 0.919], [3.555, 6.573, 6.563], [6.693, 2.95, 4.948], [0.412, 10.348, 3.906], [1.732, 3.017, 10.548], [2.947, 4.0, 1.842], [9.861, 10.272, 6.182], [6.114, 8.131, 5.974], [7.094, 6.317, 1.545], [0.663, 3.019, 5.524], [6.518, 8.648, 3.281], [4.437, 6.133, 1.178], [2.814, 9.279, 6.96], [1.583, 8.984, 0.434], [9.621, 8.715, 0.755], [5.737, 5.729, 4.245], [4.253, 2.95, 9.9], [8.218, 1.452, 7.241], [8.281, 4.34, 3.188], [9.922, 1.904, 9.392], [6.791, 5.386, 6.927], [5.339, 10.337, 7.501], [2.529, 2.445, 7.355], [7.349, 5.08, 10.147], [0.816, 7.77, 2.448], [9.156, 0.163, 2.098], [8.543, 6.73, 5.229], [1.108, 2.326, 3.354], [4.428, 1.715, 5.832], [8.204, 9.139, 7.974], [0.773, 5.514, 6.565], [9.185, 8.75, 3.466], [0.656, 0.822, 0.923], [6.87, 8.479, 0.175], [6.048, 2.762, 7.737], [5.615, 3.609, 2.368], [9.186, 4.125, 5.782], [0.46, 5.274, 3.999], [7.816, 2.745, 0.948], [4.649, 5.515, 9.411], [7.088, 10.443, 5.13], [1.993, 6.347, 0.464], [8.906, 1.856, 4.021], [4.463, 8.959, 1.306], [10.124, 3.321, 1.622], [10.09, 5.441, 10.446], [10.62, 3.691, 7.984], [2.16, 4.872, 8.829], [0.759, 0.094, 8.5], [0.636, 7.691, 9.111], [6.204, 0.687, 2.663], [2.076, 0.55, 5.683], [9.458, 6.469, 2.083], [9.181, 6.123, 7.975], [8.346, 0.078, 9.947], [4.486, 9.705, 4.556], [5.65, 0.56, 10.038], [6.202, 7.642, 8.582], [3.095, 0.639, 9.204], [1.051, 7.788, 5.103], [3.375, 1.454, 3.287]], "Si": [[10.662, 4.112, 6.413], [6.059, 9.188, 4.726], [4.283, 1.363, 10.177]]}}, "run_times": ["melt and quench on the learned potential PET-MAD-S 1.6 (with VASP's single points, to correct its pressure), 6 runs (98 to 101 atoms): 5,216 to 7,307 s each on 4 vCPUs (AMD EPYC, Intel Xeon).", "r²SCAN+rVV10 relaxation in VASP, 6 runs (98 to 101 atoms): 445 to 1,585 s each on 16 vCPUs (AMD EPYC, Intel Xeon).", "r²SCAN response to a field in VASP, 4 runs (98 to 101 atoms): 1,376 to 3,780 s each on 16 vCPUs (AMD EPYC, Intel Xeon).", "r²SCAN+rVV10 force constants in VASP, 4 runs (98 to 101 atoms): 694 to 1,561 s each on 16 vCPUs (AMD EPYC, Intel Xeon).", "r²SCAN+rVV10 elastic constants in VASP, 6 runs (98 to 101 atoms): 1,059 to 1,490 s each on 16 vCPUs (AMD EPYC).", "HSE06 levels in VASP, 4 runs (98 to 101 atoms): 190 to 412 s each on 16 vCPUs (AMD EPYC, Intel Xeon).", "r²SCAN optical spectrum in VASP, 4 runs (98 to 101 atoms): 658 to 1,047 s each on 16 vCPUs (AMD EPYC, Intel Xeon)."]}